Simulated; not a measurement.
{"formula": "C2H9ClFeN3O3S", "space_group": "P-1", "property": "band gap", "method": {"name": "HSE06, without phonons or spin–orbit coupling, but for the values that name the coupling", "program": "dft", "known_error": ""}, "notes": ["If this gap lies between the filled and the empty d levels of Fe, HSE06 may overstate it, since in pyrite it sets such levels over 1 eV farther apart than GW does (Zhang and Jiang, 2021, Front. Chem. 9, 747972).", "Coordinates of k are in the reciprocal axes of the conventional cell."], "values": {"band_gap_eV": 2.54, "gap_type": "indirect, but nearly direct", "valence_top_at": "zone-boundary point k = (0, 0.5, −0.5)", "conduction_bottom_at": "zone-boundary point k = (0, 0.5, 0)", "least_direct_gap_eV": 2.55, "least_direct_gap_at": "zone-boundary point k = (0, 0.5, 0)", "band_gap_with_spin_orbit_eV": 2.54}, "structure": {"cell": {"a": 6.464, "b": 7.87, "c": 9.546, "alpha": 106.98, "beta": 90.64, "gamma": 113.1}, "sites": [["Fe", "2i", 0.0329, 0.3408, 0.4465], ["C", "2i", 0.252, 0.6566, 0.2782], ["C", "2i", 0.3349, 0.8683, 0.2849], ["O", "2i", 0.0891, 0.9011, 0.8472], ["O", "2i", 0.1615, 0.3384, 0.9516], ["O", "2i", 0.2059, 0.1784, 0.6149], ["N", "2i", 0.0451, 0.7891, 0.7281], ["N", "2i", 0.1433, 0.263, 0.555], ["N", "2i", 0.2875, 0.8773, 0.1351], ["H", "2i", 0.0772, 0.5715, 0.2234], ["H", "2i", 0.112, 0.806, 0.0986], ["H", "2i", 0.2654, 0.3127, 0.0088], ["H", "2i", 0.247, 0.9429, 0.3583], ["H", "2i", 0.2573, 0.4363, 0.9094], ["H", "2i", 0.3592, 0.5898, 0.2197], ["H", "2i", 0.3478, 1.0216, 0.1376], ["H", "2i", 0.3644, 0.8098, 0.0566], ["H", "2i", 0.5168, 0.9484, 0.323], ["S", "2i", 0.2708, 0.6382, 0.4639], ["Cl", "2i", 0.4709, 0.6836, 0.8479]], "relaxed_in": "r²SCAN+rVV10", "starting_structure": "a measured one from the Crystallography Open Database"}, "ground_state": {"method": "r²SCAN+rVV10", "program": "dft", "energy_above_hull_meV_per_atom": 317, "band_gap_eV": 1.82, "magnetic_order": "none"}, "notes_on_the_results": {"notes": ["Spin–orbit coupling doesn't change the gap in r²SCAN on this structure, and so is taken not to change HSE06's.", "The remaining notes are on the crystal's structure and ground state.", "Its volume ends 6% smaller than in the measured structure from which it began. The calculation leaves out thermal and zero-point expansion."]}, "run_times": {"this_property": ["HSE06 single point with band energies (40 atoms, 24 k-points, bands at 4 k-points): 22 s on 32 vCPUs (AMD EPYC).", "r²SCAN single point, 2 runs (40 atoms): 10 s (24 k-points) and 11 s (100 k-points) on 16 vCPUs (AMD EPYC).", "r²SCAN single point with band energies, 2 runs (40 atoms, 24 k-points): 14 s (bands at 104 k-points) and 15 s (bands at 59 k-points) on 16 vCPUs (AMD EPYC).", "r²SCAN+SOC single point with band energies (40 atoms, 24 k-points, with a search for the band edges over many further k-points): 24 s on 16 vCPUs (Intel Xeon).", "Together these used 31 vCPU-minutes.", "Of these, the runs added for a study of the band edges with spin–orbit coupling (methods run: r²SCAN, r²SCAN+SOC) used 20 vCPU-minutes.", "A calculation may also rest on runs that weren't added for it."]}}